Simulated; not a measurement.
{"formula": "AlF3", "space_group": "P4/mbm", "property": "surface energy and band edges", "of": {"face": "(3 1 0)", "terminations": ["AlF3, with AlF3 at 0.20 Å beneath it as cut", "2 F, with AlF at 0.85 Å beneath it as cut"]}, "method": {"name": "r²SCAN on a slab", "program": "dft"}, "notes": ["The cut parts a slightly buckled plane of atoms, and a face that ends in the whole plane can have very different values.", "The cut breaks 9.2 Al–F (1.78 to 1.83 Å) bonds per nm², for the two new faces together.", "The slab's two sides differ, so its energy and stress are their means, and any pair of numbers is in the order of the terminations.", "The slab is bare and stoichiometric. A learned potential (PET-OMat) chose its cut.", "The remaining notes are on the crystal's structure and ground state.", "The gap of a halide in r²SCAN is typically 25 to 35% too narrow, by our tests."], "caution": "Some of these results are doubtful; see the notes after them.", "values": {"mean_surface_energy_J_per_m2": null, "ionisation_energy_eV": null, "electron_affinity_eV": null}, "structure": {"cell": {"a": 11.488, "c": 3.597}, "sites": [["Al", "2c", 0, 0.5, 0.5], ["Al", "8j", 0.0759, 0.208, 0.5], ["F", "2d", 0, 0.5, 0], ["F", "4h", 0.2845, 0.7845, 0.5], ["F", "8i", 0.0773, 0.2085, 0], ["F", "8j", 0.0002, 0.3446, 0.5], ["F", "8j", 0.0671, 0.8588, 0.5]], "relaxed_in": "r²SCAN", "starting_structure": "a calculated one from the Materials Project", "slab": {"atoms": 200, "thickness_A": 18.2, "surface_cell": {"a": 3.6, "b": 36.33, "gamma": 90.0}}}, "ground_state": {"method": "r²SCAN", "program": "dft", "energy_above_hull_meV_per_atom": 15, "magnetic_order": "none"}, "notes_on_the_results": {"notes": ["As cut, the slab has an electric field inside, from a polar cut or from charge that passes between its sides, and it wasn't relaxed. Another termination of this face needn't have one. Such a field tilts a slab's levels, and makes its energy depend on its thickness. So its figures are unreliable, and none is given as a value.", "The remaining notes are on the crystal's structure and ground state.", "The crystal lies 15 meV per atom above another structure of this formula, a measured one (COD 1000467) in space group R-3c."], "on_the_method": {"known_error": "None applies, since it gives no value."}}, "run_times": {"this_property": ["The learned potential PET-OMat, first guess at the structure, which DFT may not use (40 atoms): 9 s on 4 vCPUs (AMD EPYC).", "The learned potential PET-OMat, screening and relaxations of candidate slabs, 5 runs: from 1.8 min to 6.6 min (both of those: at most 128 atoms, 1 face) on 16 vCPUs, summing to 23 min.", "r²SCAN relaxation in a fixed cell, 6 runs (cell with vacuum): from 22 s (80 atoms, 5 k-points, 7 steps) to 4.4 min (200 atoms, 11 k-points, 9 steps) on 16 vCPUs (AMD EPYC), summing to 8.6 min.", "r²SCAN single point, 5 runs (40 atoms): from 16 s (30 k-points) to 46 s (12 k-points, cell with vacuum) on 4 vCPUs (AMD EPYC), summing to 2.4 min.", "r²SCAN single point, 12 runs: from 10 s (80 atoms, 4 k-points, cell with vacuum) to 24 min (200 atoms, 32 k-points, cell with vacuum) on 16 vCPUs (AMD EPYC), summing to 49 min.", "r²SCAN single point with band energies, 2 runs (cell with vacuum): 1.9 min (120 atoms, 12 k-points, bands at 23 k-points) and 8.7 min (200 atoms, 32 k-points, bands at 16 k-points) on 16 vCPUs (AMD EPYC).", "r²SCAN single point with band energies, 2 runs (40 atoms, bands at 1 k-point): 16 s (12 k-points) and 21 s (20 k-points) on 4 vCPUs (AMD EPYC).", "HSE06 single point with band energies (40 atoms, 12 k-points, bands at 1 k-point): 18 s on 16 vCPUs (AMD EPYC).", "HSE06 single point, 2 runs (cell with vacuum): 67 s (80 atoms, 4 k-points) and 8.0 min (120 atoms, 6 k-points) on 16 vCPUs (AMD EPYC).", "Together these used 27 vCPU-hours.", "These runs were for 5 cuts of its faces together."]}}